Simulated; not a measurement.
{"formula": "MgZn2S3", "space_group": "Imm2", "property": "point defect", "of": {"defect": "interstitial S"}, "method": {"name": "HSE06 supercell at one k-point, with the atoms held where r²SCAN left them after a search in PBEsol, and corrected for its size", "program": "VASP 6.6.1, with our DFT code for the band gap and the permittivities, and pydefect 0.10.1 for the correction", "known_error": "This sort of defect wasn't checked systematically, but donors' levels deeper than 0.1 eV were 0.3 eV from measured ones on average, and anion vacancies' 0.5 eV."}, "notes": ["Charges from +2 to −2 were calculated, in a supercell of 48 atoms whose images lie 9.5 Å apart. There, at one mean-value k-point, away from Γ, VASP relaxed 18 defect structures with PBEsol, and then, with r²SCAN, the best at each charge that the defect held. A relaxation stops, often at its first step in the second functional, once it is predicted to gain under 4 meV more in the first or 8 meV in the second, and that gain is counted. One that runs out of steps may have up to 50 meV left. The size correction (after Kumagai and Oba) uses a static permittivity of 7.7 to 7.9 by axis.", "Only its likeliest places were calculated, so a lower one may have been missed. Only the nearest neighbours are listed, so longer bonds may be left out.", "The remaining notes are on the crystal's structure and ground state.", "The gap in r²SCAN is typically 20 to 30% too narrow, by our tests."], "caution": "Some of these results are doubtful; see the notes after them.", "values": {"host_band_gap_eV": 3.69, "stable_charges": [2, 0, -2], "further_charges_may_be_stable": true, "transition_levels": [{"charges": "+2/0", "above_valence_band_eV": 0.38, "below_conduction_band_eV": 3.32}, {"charges": "0/-2", "above_valence_band_eV": 3.47, "below_conduction_band_eV": 0.22}]}, "structure": {"cell": {"a": 3.869, "b": 11.63, "c": 5.489}, "sites": [["Mg", "2a", 0, 0, 0], ["Zn", "4d", 0, 0.3315, 0.001], ["S", "2b", 0, 0.5, 0.2335], ["S", "4d", 0, 0.1716, 0.2585]], "relaxed_in": "r²SCAN", "starting_structure": "a calculated one from the Alexandria database"}, "ground_state": {"method": "r²SCAN", "program": "our DFT code", "energy_above_hull_meV_per_atom": 21, "magnetic_order": "none"}, "notes_on_the_results": {"notes": ["VASP then ran HSE06 on five of the defect's structures and on the perfect cell, with the atoms held. Those are the states that were stable in r²SCAN or might become so, and the hybrid hasn't tested any other charge. The valence-band top is the perfect cell's highest level, moved by r²SCAN's step from its k-point to the true top, and the gap of 3.7 eV is HSE06's by our DFT code.", "As the Fermi level rises through the gap, the defect's charge goes from +2 to 0, then −2. (+2/0) lies 0.38 eV above the valence-band top and 3.32 eV below the conduction-band bottom. It takes more than one electron at once, and there the charge +1 lies at most 0.38 eV higher (which is what a free hole adds to the charge of 0), so the size of any negative U isn't known. (0/−2) lies 3.47 eV above the valence-band top and 0.22 eV below the conduction-band bottom. It takes more than one electron at once (negative U), and there the charge −1 lies 0.57 eV higher.", "Counting from the valence-band top, the study from r²SCAN's energies, in the same gap, has (+2/0) at 0.36 eV; (0/−2) at 3.39 eV.", "At a charge of −2, it has 2 Zn at 2.24 Å and 2 Mg at 2.32 Å. At a charge of 0, it has 1 S at 2.08 Å, 1 Zn at 2.27 Å and 2 Mg at 2.51 Å, and one S atom has moved 1.1 Å away from it. At a charge of +2, it has 2 S at 2.11 Å and 1 Zn at 2.32 Å, and one Zn atom has moved 1.2 Å away from it.", "That near the conduction-band bottom, and at so high a charge, (0/−2) may not lie in the gap at all, given the error of the correction for the cell's size.", "HSE06 often makes so wide a gap too narrow, by a few tenths of an eV or, in the widest, by over 2 eV, so levels may lie further from one edge or both than is given, and one just inside the true gap may be missed.", "Another form of this crystal is 4 meV per atom lower, so this one may be unstable to a distortion that this supercell can't hold."]}, "run_times": {"this_property": ["Our DFT code, r²SCAN single point (6 atoms, 72 k-points): 8 s on 4 vCPUs (AMD EPYC).", "Our DFT code, HSE06 single point (6 atoms, 48 k-points): 18 s on 16 vCPUs (AMD EPYC).", "Our DFT code, r²SCAN single point with band energies (6 atoms, 144 k-points, bands at 4 k-points): 8 s on 4 vCPUs (AMD EPYC).", "Our DFT code, r²SCAN DFPT Γ-point phonons, permittivity and Born charges with their ground state (6 atoms, 72 k-points, further k-points of its own for the field's response): 30 s on 4 vCPUs (AMD EPYC).", "pydefect, finite-size charge corrections, 29 runs: 2 to 4 s each on 4 vCPUs, summing to 61 s.", "Its runs, timed or not, include those on the perfect crystal, and the semilocal search for the defect's structures."]}}